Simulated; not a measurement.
{"formula": "BaCa(CO3)2", "space_group": "P321", "property": "surface energy and band edges", "of": {"face": "(0 0 0 1)", "terminations": ["CO3, with CO3 at 0.60 Å and 3 Ca at 1.46 Å beneath it as cut", "CO3, with 3 Ba at 1.11 Å beneath it as cut"]}, "method": {"name": "r²SCAN on a slab", "program": "dft"}, "notes": ["The cut breaks 13.8 Ba–O (2.79 to 2.87 Å) and 4.6 Ca–O (2.46 Å) bonds per nm², for the two new faces together.", "The slab's two sides differ, so its energy and stress are their means, and any pair of numbers is in the order of the terminations.", "The slab is bare and stoichiometric. A learned potential (PET-OMat) chose its cut.", "The remaining notes are on the crystal's structure and ground state.", "The gap in r²SCAN is typically 20 to 30% too narrow, by our tests."], "caution": "Some of these results are doubtful; see the notes after them.", "structure": {"cell": {"a": 8.69, "c": 6.125}, "sites": [["Ba", "3e", 0.3122, 0, 0], ["Ca", "3f", 0.6387, 0, 0.5], ["C", "2c", 0, 0, 0.2656], ["C", "2d", "1/3", "2/3", 0.1833], ["C", "2d", "1/3", "2/3", 0.6439], ["O", "6g", 0.0051, 0.8547, 0.2593], ["O", "6g", 0.1791, 0.6539, 0.1807], ["O", "6g", 0.1902, 0.5139, 0.6401]], "relaxed_in": "r²SCAN", "starting_structure": "a measured one from the Crystallography Open Database", "slab": {"atoms": 90, "thickness_A": 18.4, "surface_cell": {"a": 8.69, "b": 8.69, "gamma": 120.0}}}, "values": {"mean_surface_energy_J_per_m2": null, "ionisation_energy_eV": null, "electron_affinity_eV": null}, "ground_state": {"method": "r²SCAN", "program": "dft", "energy_above_hull_meV_per_atom": 0, "magnetic_order": "none"}, "notes_on_the_results": {"notes": ["As cut, the slab has an electric field inside, from a polar cut or from charge that passes between its sides, and it wasn't relaxed. Another termination of this face needn't have one. Such a field tilts a slab's levels, and makes its energy depend on its thickness. So its figures are unreliable, and none is given as a value."], "on_the_method": {"known_error": "None applies, since it gives no value."}}, "run_times": {"this_property": ["The learned potential PET-OMat, first guess at the structure, which DFT may not use (30 atoms): 9 s on 4 vCPUs (Intel Xeon).", "The learned potential PET-OMat, screening and relaxations of candidate slabs, 4 runs: from 5.7 min (at most 200 atoms, 1 face) to 21 min (at most 128 atoms, 12 faces) on 16 vCPUs (AMD EPYC), summing to 43 min.", "r²SCAN single point, 15 runs: from 20 s (60 atoms, 24 k-points) to 2.4 min (210 atoms, 4 k-points, cell with vacuum) on 16 vCPUs (AMD EPYC), summing to 17 min.", "r²SCAN single point, 4 runs: from 23 s (30 atoms, 36 k-points) to 48 s (30 atoms, 48 k-points) on 4 vCPUs (AMD EPYC), summing to 2.5 min.", "r²SCAN relaxation in a fixed cell, 6 runs (cell with vacuum): from 30 s (60 atoms, 6 k-points, 7 steps) to 4.5 min (210 atoms, 4 k-points, 7 steps) on 16 vCPUs (AMD EPYC), summing to 13 min.", "r²SCAN single point with band energies, 3 runs (cell with vacuum): from 88 s (90 atoms, 12 k-points, bands at 16 k-points) to 8.6 min (210 atoms, 4 k-points, bands at 14 k-points) on 16 vCPUs (AMD EPYC), summing to 17 min.", "r²SCAN single point with band energies, 2 runs (30 atoms, bands at 1 k-point): 17 s (18 k-points) and 23 s (36 k-points) on 4 vCPUs (AMD EPYC).", "HSE06 single point (30 atoms, 18 k-points): 16 s on 16 vCPUs (AMD EPYC).", "HSE06 single point, 3 runs (cell with vacuum): from 43 s (60 atoms, 4 k-points) to 3.6 min (150 atoms, 2 k-points) on 16 vCPUs (AMD EPYC), summing to 6.7 min.", "Together these used 26 vCPU-hours.", "These runs were for 5 cuts of its faces together."]}}